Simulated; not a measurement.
{"formula": "La6SbAs2P3", "space_group": "C2/m", "property": "orbital make-up of the electronic states", "method": {"name": "r²SCAN+rVV10, with Löwdin's projections of the states", "program": "our DFT code", "known_error": "In our tests on 61 crystals, our DFT code and VASP agreed within 0.05 eV on a centre and 1 point on a share nine times in ten, but another choice of orbitals often changes a share by 10 to 60% of itself, and typically moves a centre by 0.1 eV, or by 0.3 for an early metal's d and 0.7 for a metal's p."}, "notes": ["Our DFT code projects the states on free atoms' orbitals, made orthogonal by Löwdin's method, and our own script averages over energy, so counts and shares are approximate.", "A shell's centre is the mean energy of the middle 80% of its filled states, over all its element's atoms, and its marks are the means around their 10% and 90% points. Its count includes its share of the bonds, so a formally empty shell has one too.", "Energies are from the Fermi level, and states are counted down to −12 eV, or −17 for La 5d, Sb 5s, Sb 5p, As 4s, As 4p and P 3p. A shell may have gaps between its marks, so its centre is a mean and needn't be a level. Weight in a distant band can pull a mark far out, and the centre too.", "Densities of states are of both spins, and are converged to about 5%, except beside narrow peaks and in dips. Those at the Fermi level are averaged over about 0.1 eV, so beside a steep edge they take in its tail.", "The rest of the states lies in shells that aren't named, such as most elements' outer s, or in no orbital, as between the atoms. Most metals' empty p shells aren't projected on, so their neighbours' counts and shares take in part of that weight.", "The d shell of La is wide enough to take in part of the neighbours' states, so its weight in the filled states and at the Fermi level can be too high.", "The f shell of La is empty in the free atom, so its count is mixed in from other states, and its weight in the filled states and at the Fermi level depends much on the projection.", "These states are calculated without spin–orbit coupling, which would split Sb 5p."], "caution": "The crystal's structure or ground state is in some doubt; see the notes after the results.", "values": {"filled_shells": {"La 5d": {"electrons_per_atom": 1.9, "centre_eV": null, "lower_mark_eV": null, "upper_mark_eV": -0.9}, "La 4f": {"electrons_per_atom": 0.2, "centre_eV": -1.2, "lower_mark_eV": -4.2, "upper_mark_eV": -0.5}, "Sb 5s": {"electrons_per_atom": 1.5, "centre_eV": -8.2, "lower_mark_eV": -9.2, "upper_mark_eV": -7.9}, "Sb 5p": {"electrons_per_atom": 3.8, "centre_eV": -1.41, "lower_mark_eV": -3.9, "upper_mark_eV": -0.6}, "As 4s": {"electrons_per_atom": 1.6, "centre_eV": -9.55, "lower_mark_eV": -10.3, "upper_mark_eV": -9.1}, "As 4p": {"electrons_per_atom": 3.9, "centre_eV": -1.53, "lower_mark_eV": -3.2, "upper_mark_eV": -0.8}, "P 3p": {"electrons_per_atom": 4.0, "centre_eV": -1.74, "lower_mark_eV": -3.2, "upper_mark_eV": -0.9}}, "states_at_the_fermi_level_per_eV_per_atom": 0.041, "mean_states_per_eV_per_atom_in_ranges_from_the_fermi_level": {"−1.5 to 0 eV": 0.92, "−0.3 to 0 eV": 0.078, "0 to 0.3 eV": 0.05, "0 to 1.5 eV": 0.23}, "shares_at_the_fermi_level_percent": {"La 5d": 43, "Sb 5p": 18, "P 3p": 16, "As 4p": 10, "La 4f": 10, "the rest": 2}, "states_at_the_fermi_level_per_eV_per_atom_of_its_element": {"La 5d": 0.035, "La 4f": 0.009, "Sb 5s": 0.0, "Sb 5p": 0.09, "As 4s": 0.0, "As 4p": 0.026, "P 3p": 0.027}}, "structure": {"cell": {"a": 19.029, "b": 4.358, "c": 8.744, "beta": 103.35}, "sites": [["La", "4i", 0.1663, 0, 0.586], ["La", "4i", 0.172, 0, 0.0834], ["La", "4i", 0.4991, 0, 0.264], ["Sb", "2a", 0, 0, 0], ["As", "4i", 0.3328, 0, 0.6654], ["P", "2c", 0, 0, 0.5], ["P", "4i", 0.3336, 0, 0.1681]], "relaxed_in": "r²SCAN+rVV10", "starting_structure": "a calculated one from the Alexandria database"}, "ground_state": {"method": "r²SCAN+rVV10", "program": "our DFT code", "energy_above_hull_meV_per_atom": 22, "magnetic_order": "none"}, "notes_on_the_results": {"notes": ["Part of La 5d lies far down, among the s bands, which pull its lower mark down to −8.4 eV, and can pull its centre too, which comes out at −2.27 eV, so neither is given as a value.", "Within 1.5 eV of the Fermi level the density of states, per eV and atom and averaged over about 0.1 eV, is highest (2.30) at −1.40 eV. It stays above half of that from −1.93 to −0.98 eV, which reaches beyond those 1.5 eV. Within 1.5 eV of the Fermi level it is lowest (0.031) at +0.05 eV.", "The remaining notes are on the crystal's structure and ground state.", "The ground state's bands, in r²SCAN+rVV10, touch or overlap only slightly, and that functional can close a real gap."]}, "run_times": {"this_property": ["Our DFT code, r²SCAN+rVV10 single point with density of states (12 atoms, 324 k-points, 2,048-point k-mesh for the density of states): 1.9 min on 16 vCPUs (AMD EPYC)."]}}